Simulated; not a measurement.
{"formula": "ScMgHfZr3", "space_group": "P2_1/m", "property": "electric field gradients and quadrupole couplings", "method": {"name": "r²SCAN", "program": "dft", "known_error": "In our tests on 74 crystals, none a known magnet or with a U, 83 quadrupole couplings lay typically 10% from the measured ones, but small ones can be far off, and in four salts with nearly degenerate d orbitals Fe's Mössbauer splittings were mostly 1.6 to 3 times too large."}, "notes": ["The gradients are for atoms at rest. Vzz is the tensor's principal value of largest size. A coupling is the size of eQVzz/h, for the isotope's tabulated quadrupole moment Q (Stone, IAEA, INDC(NDS)-0833, 2021). A site's number counts its element's sites in the structure's order.", "Spin–orbit coupling is left out, which can move the gradients at and beside Hf. In our tests it moved some heavy elements' by next to nothing, and Bi's in Bi₂Se₃ by over half.", "The gradients are those of the magnetic state, whose order, uneven filling of the orbitals or slight distortion can give a site a gradient or an asymmetry that the structure's symmetry forbids. Where it makes a site's atoms differ, the largest is given. An NQR line leaves out the hyperfine field of that order, which would split it.", "The remaining notes are on the crystal's structure and ground state.", "r²SCAN can give a metal moments that are too large, or that the real one lacks, and can choose the wrong order."], "caution": "Some of these results are doubtful; see the notes after them.", "structure": {"cell": {"a": 7.522, "b": 4.432, "c": 8.859, "beta": 107.05}, "sites": [["Sc", "2e", -0.0009, 0.25, 0.1282], ["Mg", "2e", 1.0003, 0.25, 0.6158], ["Hf", "2e", 0.6367, 0.25, 0.2847], ["Zr", "2e", 0.3416, 0.25, 0.9524], ["Zr", "2e", 0.3491, 0.25, 0.4689], ["Zr", "2e", 0.6642, 0.25, 0.792]], "relaxed_in": "r²SCAN", "starting_structure": "a calculated one from the Alexandria database"}, "values": {"sites": {"Sc": {"Vzz_1e21_V_per_m2": -1.29, "asymmetry": 0.44, "Vzz_axis": "at 87° to its shortest bond (to Mg)", "isotope": "45Sc", "quadrupole_coupling_size_MHz": 6.85, "highest_NQR_line_MHz": 1.44}, "Mg": {"Vzz_1e21_V_per_m2": -1.07, "asymmetry": 0.01, "isotope": "25Mg", "quadrupole_coupling_size_MHz": 5.15, "highest_NQR_line_MHz": 1.55}, "Hf": {"Vzz_1e21_V_per_m2": -3.18, "asymmetry": 0.76, "isotope": "177Hf", "quadrupole_coupling_size_MHz": 259, "highest_NQR_line_MHz": 52.2}, "Zr1": {"Vzz_1e21_V_per_m2": -1.4, "asymmetry": 0.12, "isotope": "91Zr", "quadrupole_coupling_size_MHz": 5.95, "highest_NQR_line_MHz": 1.78}, "Zr2": {"Vzz_1e21_V_per_m2": -2.38, "asymmetry": 0.02, "isotope": "91Zr", "quadrupole_coupling_size_MHz": 10.1, "highest_NQR_line_MHz": 3.04}, "Zr3": {"Vzz_1e21_V_per_m2": 0.92, "asymmetry": 0.91, "isotope": "91Zr", "quadrupole_coupling_size_MHz": 3.92, "highest_NQR_line_MHz": 1.05}}}, "ground_state": {"method": "r²SCAN", "program": "dft", "energy_above_hull_meV_per_atom": 97, "magnetic_order": "antiferromagnetic"}, "notes_on_the_results": {"notes": ["At Mg, Hf, Zr1, Zr2 and Zr3, a coarser mesh of k-points may change the gradient by up to a quarter, or by 0.04 × 10²¹ V/m² where it is small.", "Where the asymmetry is near 1, Vzz's sign and axis say little."]}, "run_times": {"this_property": ["r²SCAN single point with electric field gradients, 2 runs (24 atoms, spin-polarised): 2.1 min (160 k-points) and 2.3 min (360 k-points) on 16 vCPUs (AMD EPYC)."]}}